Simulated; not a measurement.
{"formula": "Cs2MnVBr6", "space_group": "Fm-3m", "property": "electric field gradients and quadrupole couplings", "method": {"name": "r²SCAN+U+rVV10 (U = 1.7 eV on Mn and 1 eV on V)", "program": "dft", "known_error": "In our tests on 74 crystals, none a known magnet or with a U, 83 quadrupole couplings lay typically 10% from the measured ones, but small ones can be far off, and in four salts with nearly degenerate d orbitals Fe's Mössbauer splittings were mostly 1.6 to 3 times too large."}, "notes": ["The gradients are for atoms at rest. Vzz is the tensor's principal value of largest size. A coupling is the size of eQVzz/h, for the isotope's tabulated quadrupole moment Q (Stone, IAEA, INDC(NDS)-0833, 2021).", "The gradients are those of the magnetic state, whose order, uneven filling of the orbitals or slight distortion can give a site a gradient or an asymmetry that the structure's symmetry forbids. Where it makes a site's atoms differ, the largest is given. An NQR line leaves out the hyperfine field of that order, which would split it.", "The remaining notes are on the crystal's structure and ground state.", "In our tests on five chlorides and bromides, the gap in r²SCAN with a U was up to 1.5 eV too narrow.", "r²SCAN+U+rVV10 can choose the wrong magnetic order, or give one to a crystal that really has none."], "values": {"sites": {"Cs": {"Vzz_1e21_V_per_m2": 0.0}, "Mn": {"Vzz_1e21_V_per_m2": 0.0}, "V": {"Vzz_1e21_V_per_m2": 0.0}, "Br": {"Vzz_1e21_V_per_m2": 23.4, "asymmetry": 0.0, "Vzz_axis": "along ⟨100⟩ (along its bonds to Mn and V)", "isotope": "79Br", "quadrupole_coupling_size_MHz": 175, "highest_NQR_line_MHz": 87.3}}}, "structure": {"cell": {"a": 10.689}, "sites": [["Cs", "8c", 0.25, 0.25, 0.25], ["Mn", "4a", 0, 0, 0], ["V", "4b", 0.5, 0.5, 0.5], ["Br", "24e", 0.2509, 0, 0]], "relaxed_in": "r²SCAN+U+rVV10 (U = 1.7 eV on Mn and 1 eV on V)", "starting_structure": "a calculated one from the Alexandria database"}, "ground_state": {"method": "r²SCAN+U+rVV10", "program": "dft", "energy_above_hull_meV_per_atom": 47, "magnetic_order": "ferromagnetic"}, "notes_on_the_results": {"notes": ["Among the atoms of Br, Vzz lies along 3 different directions.", "By Löwdin's projections, Br's p orbital along the axis of Vzz holds 1.75 electrons, and the two across it 1.88 each on average. These counts move charge from anions to cations, so they compare only between sites with like neighbours, and to about 0.03 electron. In our tests an imbalance of under 0.2 electron followed the gradient poorly."]}, "run_times": {"this_property": ["r²SCAN+U+rVV10 single point with electric field gradients (10 atoms, 128 k-points, spin-polarised): 41 s on 4 vCPUs (Intel Xeon).", "r²SCAN+U+rVV10 single point (10 atoms, 128 k-points, spin-polarised): 47 s on 4 vCPUs (Intel Xeon).", "Together these used 5.9 vCPU-minutes."]}}